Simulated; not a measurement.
{"formula": "NiAsO3", "space_group": "P1", "property": "band gap", "method": {"name": "HSE06, without phonons or spin–orbit coupling", "program": "dft", "known_error": "In our tests on 44 magnetic insulators of 3d metals, HSE06 missed the measured gap, mostly an edge of absorption, by 0.7 eV on average, and was usually too wide."}, "notes": ["Whether the gap is direct is judged in the zone of the magnetic cell, which is twice as large as the crystal's primitive cell and folds its bands.", "Excitations within a partly filled d shell can absorb light far below this gap.", "The remaining notes are on the crystal's structure and ground state.", "r²SCAN+U can choose the wrong magnetic order, or give one to a crystal that really has none."], "structure": {"cell": {"a": 4.609, "b": 5.269, "c": 5.251, "alpha": 100.73, "beta": 96.08, "gamma": 103.76}, "sites": [["Ni", "1a", 0, 0, 0], ["Ni", "1a", 0.0898, 0.3214, 0.5608], ["As", "1a", 0.4008, 0.868, 0.562], ["As", "1a", 0.6367, 0.4897, 0.1022], ["O", "1a", 0.1748, 0.7313, 0.7636], ["O", "1a", 0.2086, 1.0015, 0.3584], ["O", "1a", 0.3166, 0.2761, 0.8984], ["O", "1a", 0.446, 0.562, 0.3995], ["O", "1a", 0.7516, 0.0569, 0.6884], ["O", "1a", 0.8124, 0.2702, 0.2226]], "relaxed_in": "r²SCAN+U (U = 2.4 eV on Ni)", "starting_structure": "a calculated one from the Open Quantum Materials Database"}, "values": {"band_gap_eV": 4.17, "gap_type": "indirect", "least_direct_gap_eV": 4.37, "sizes_of_the_largest_moments_within_atomic_spheres_μB": {"Ni": 1.72}}, "ground_state": {"method": "r²SCAN+U", "program": "dft", "energy_above_hull_meV_per_atom": 55, "band_gap_eV": 3.16, "magnetic_order": "antiferromagnetic"}, "run_times": {"this_property": ["HSE06 single point with band energies (20 atoms, 24 k-points, bands at 7 k-points, spin-polarised): 92 s on 16 vCPUs (Intel Xeon 6975P-C)."]}}